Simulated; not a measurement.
{"formula": "ThMoB4", "space_group": "Cmmm", "property": "vacancy", "of": {"defect": "Th vacancy", "charge": 0}, "method": {"name": "r²SCAN supercell, relaxed in a fixed cell", "program": "dft", "known_error": "In 25 pure metals the vacancy's energy was 0.3 eV from the measured one on average and up to 1.1 eV off; no alloy or metallic compound was checked, and of magnetic compounds only two oxides, whose O vacancies were 0.3 and 0.9 eV too high."}, "notes": ["It is in a ferromagnetic supercell of 72 atoms that repeats every 9.6 Å.", "In the compound the chemical potential of Th is at most its element's, and wherever it is lower, the vacancy costs less by as much.", "The values leave out spin–orbit coupling."], "caution": "The crystal's structure or ground state is in some doubt; see the notes after the results.", "values": {"formation_energy_with_its_atom_put_in_its_element_eV": 4.85, "the_same_with_no_atom_moved_eV": 5.07, "element_as": "fcc Th (space group Fm-3m)", "change_of_net_moment_muB": -1.6}, "structure": {"cell": {"a": 7.496, "b": 9.621, "c": 3.79}, "sites": [["Th", "4i", 0, 0.1981, 0], ["Mo", "4g", 0.3291, 0, 0], ["B", "4h", 0.1299, 0, 0.5], ["B", "4j", 0, 0.4103, 0.5], ["B", "8q", 0.2206, 0.3442, 0.5]], "relaxed_in": "r²SCAN", "starting_structure": "a measured one from the Crystallography Open Database"}, "ground_state": {"method": "r²SCAN", "program": "dft", "energy_above_hull_meV_per_atom": 0, "magnetic_order": "ferromagnetic", "kind_of_order_is_decided_in_this_method": false}, "notes_on_the_results": {"notes": ["Relaxing moves the nearest atoms: 14 B by 0.03 Å inwards on average; 4 Mo by 0.02 Å inwards.", "A learned potential (PET-OMat) gave DFT its first guess, and found no other low minimum by pushing the atoms around this vacancy.", "The remaining notes are on the crystal's structure and ground state.", "The magnetic order is undecided, since the lowest states are too close to rank with confidence. DFT often gives a metal weak moments that the real one lacks, so this one's may not be real."]}, "run_times": {"this_property": ["The learned potential PET-OMat, relaxations of a supercell with a vacancy (71 atoms, 1 defect position): 25 s on 16 vCPUs (AMD EPYC).", "r²SCAN relaxation in a fixed cell, 2 runs (3×3×3 k-mesh, spin-polarised): 85 s (72 atoms, 4 steps) and 1.9 min (71 atoms, 5 steps) on 16 vCPUs (AMD EPYC).", "r²SCAN single point, 3 runs (spin-polarised): from 71 s (71 atoms, 3×3×3 k-mesh) to 5.9 min (71 atoms, 180 k-points) on 16 vCPUs (AMD EPYC), summing to 8.6 min.", "r²SCAN single point (12 atoms, 162 k-points, spin-polarised): 29 s on 4 vCPUs (AMD EPYC).", "Together these used 3.3 vCPU-hours.", "Its runs, timed or not, include those on the perfect crystal, but not any shared ones behind its element's energy."]}}